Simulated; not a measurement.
{"formula": "CaYAsSe", "space_group": "R3m", "property": "phonon spectrum", "method": {"name": "harmonic phonons by finite displacements in r²SCAN+rVV10", "program": "The DFT code for the forces and phonopy 4.13 for the interpolation, with our own scripts for the force constants and sums", "known_error": "In our tests of r²SCAN on insulators without moments, the highest optical frequency at Γ, without any longitudinal shift, was typically 1.3% from the measured one (91 crystals) and the entropy at 298 K 1.2% (62), with nine in ten within about 6 and 4%, but one soft polar mode was 30% too low."}, "notes": ["The force constants are from frozen waves at 4 distinct wavevectors, on a superlattice that is at least 8 Å across.", "The LO–TO splitting is from Born charges and ε∞ found by perturbation theory with r²SCAN.", "The optical frequencies at Γ are without the shift of the longitudinal modes.", "On a superlattice under 10 Å across the displacements may be off by 5% or more, since it has few of the long waves on which they rest.", "The sums over the modes are given whether or not the crystal survives to each temperature, and leave out anharmonicity and thermal expansion.", "An instability between the calculated wavevectors could be missed, as could a weak one to a uniform strain.", "The Debye temperature is that of a Debye spectrum with the same mean frequency, and can lie far from the usual one, which rests on the sound waves.", "The dispersion's lines are in the reciprocal axes of the conventional cell, and run from Γ up to the wave that doubles the primitive cell. A point with * is interpolated, which is least sure for the lowest branches, and can make a real mode imaginary. At ζ = 0 the longitudinal modes have their shift for that direction. On a superlattice under 10 Å across, a low mode with * can be off by half or more, as one was in our test of HfVGe.", "Wavevectors q are in the reciprocal axes of the conventional cell."], "caution": "The crystal's structure or ground state is in some doubt; see the notes after the results.", "structure": {"cell": {"a": 4.145, "c": 20.466}, "sites": [["Ca", "3a", 0, 0, 0], ["Y", "3a", 0, 0, 0.4921], ["As", "3a", 0, 0, 0.7506], ["Se", "3a", 0, 0, 0.2446]], "relaxed_in": "r²SCAN+rVV10", "starting_structure": "a calculated one from the Alexandria database"}, "values": {"has_imaginary_modes": false, "highest_frequency_cm-1": 265, "optical_frequencies_at_gamma_cm-1": [125, 125, 148, 148, 166, 187, 187, 195, 236], "highest_longitudinal_frequency_at_gamma_cm-1": 265, "frequencies_at_zone_boundary_cm-1": {"q = (0, 0, 3/2)": [64, 64, 95, 95, 97, 134, 155, 155, 190, 190, 235, 265], "q = (0, 1/2, 1)": [89, 90, 124, 125, 136, 146, 147, 172, 191, 193, 208, 236], "q = (1/2, 0, 1/2)": [99, 112, 114, 134, 140, 144, 153, 171, 190, 199, 206, 219]}, "dispersion_cm-1": {"(ζ, 0, 0)": {"ζ = 0": [0, 0, 0, 125, 133, 148, 149, 166, 187, 195, 236, 256], "ζ = 3/8*": [95, 102, 110, 126, 137, 147, 154, 168, 190, 194, 205, 236], "ζ = 3/4*": [70, 76, 102, 121, 137, 142, 156, 190, 193, 195, 215, 222], "ζ = 9/8*": [59, 65, 89, 100, 116, 148, 154, 160, 190, 196, 228, 254], "ζ = 3/2": [89, 90, 124, 125, 136, 146, 147, 172, 191, 193, 208, 236]}, "(ζ, ζ, 0)": {"ζ = 0": [0, 0, 0, 125, 133, 148, 149, 166, 187, 195, 236, 256], "ζ = 1/6*": [78, 92, 116, 117, 124, 149, 157, 164, 191, 197, 209, 240], "ζ = 1/4*": [100, 112, 117, 128, 136, 143, 160, 164, 192, 204, 206, 218], "ζ = 1/3*": [103, 111, 122, 125, 142, 148, 162, 170, 185, 201, 208, 211], "ζ = 1/2": [89, 90, 124, 125, 136, 146, 147, 172, 191, 193, 208, 236]}, "(0, 0, ζ)": {"ζ = 0": [0, 0, 0, 125, 125, 148, 148, 177, 187, 187, 228, 265], "ζ = 3/8*": [20, 20, 30, 121, 121, 150, 150, 172, 188, 188, 229, 265], "ζ = 3/4*": [39, 39, 58, 112, 112, 153, 153, 160, 189, 189, 232, 265], "ζ = 9/8*": [56, 56, 83, 101, 101, 145, 155, 155, 190, 190, 234, 265], "ζ = 3/2": [64, 64, 95, 95, 97, 134, 155, 155, 190, 190, 235, 265]}}, "density_of_states": {"bin_width_cm-1": 20, "percent_of_modes": [0, 0, 1, 3, 9, 14, 13, 15, 11, 15, 11, 5, 2, 0]}, "mean_frequency_cm-1": 154, "mean_frequency_by_element_cm-1": {"Ca": 181, "Y": 143, "As": 159, "Se": 132}, "debye_temperature_of_the_mean_frequency_K": 295, "widest_gap_cm-1": 0, "zero_point_energy_meV_per_atom": 28.6, "vibrational_free_energy_meV_per_atom": {"50 K": 28, "100 K": 25, "200 K": 5, "298 K": -25, "600 K": -162, "1000 K": -403}, "vibrational_entropy_J_per_K_mol_atoms": {"50 K": 2.9, "100 K": 11.2, "200 K": 25.1, "298 K": 34.4, "600 K": 51.3, "1000 K": 64.0}, "isochoric_heat_capacity_J_per_K_mol_atoms": {"50 K": 7.2, "100 K": 16.8, "200 K": 22.4, "298 K": 23.7, "600 K": 24.6, "1000 K": 24.8}, "isochoric_specific_heat_at_298_K_J_per_g_K": 0.336, "mean_on_site_force_constant_N_per_m": {"Ca": 81, "Y": 119, "As": 121, "Se": 85}, "rms_displacement_along_one_axis_at_298_K_Å": {"Ca": 0.089, "Y": 0.079, "As": 0.078, "Se": 0.084}, "rms_displacement_along_one_axis_at_0_K_Å": {"Ca": 0.05, "Y": 0.039, "As": 0.04, "Se": 0.042}, "rms_displacement_by_axis_at_298_K_Å": {"Ca": {"c": 0.088, "perpendicular to c": 0.09}, "Y": {"c": 0.082, "perpendicular to c": 0.078}, "As": {"c": 0.081, "perpendicular to c": 0.077}, "Se": {"c": 0.082, "perpendicular to c": 0.084}}}, "ground_state": {"method": "r²SCAN+rVV10", "program": "dft", "energy_above_hull_meV_per_atom": 79, "magnetic_order": "none"}, "notes_on_the_results": {"notes": ["The zone's boundary is listed only where a wave doubles the cell. The softest mode there has 53% of its kinetic energy on Y, 31% on As and 13% on Se, and moves the atoms mostly perpendicular to c. Y moves furthest.", "The spectrum has no gap wider than 6 cm⁻¹.", "The remaining notes are on the crystal's structure and ground state.", "At its size, the gap in r²SCAN+rVV10 is typically 20 to 40% too narrow, by our tests, and can be under half the real one."]}, "run_times": {"this_property": ["r²SCAN+rVV10 single point, 9 runs (4 atoms, 512 k-points): 15 to 55 s each on 4 vCPUs (Intel Xeon), summing to 6.3 min.", "r²SCAN+rVV10 single point, 20 runs (8 atoms, 256 k-points): 16 to 36 s each on 16 vCPUs, summing to 8.9 min.", "r²SCAN DFPT permittivity and Born charges with their ground state (4 atoms, 196 k-points, further k-points of its own for the field's response): 60 s on 4 vCPUs (Intel Xeon).", "phonopy, phonon spectrum and thermal properties from given force constants (4 atoms): 1 s on 4 vCPUs (AMD EPYC).", "phonopy, phonon density of states from given force constants (4 atoms): 1 s on 4 vCPUs (AMD EPYC).", "phonopy, phonon dispersion from given force constants (4 atoms): 1 s on 4 vCPUs (AMD EPYC).", "Together these used 2.9 vCPU-hours."]}}